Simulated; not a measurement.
{"formula": "Au2InAlTe4", "space_group": "I-4", "property": "spin–orbit splittings at the band edges", "method": {"name": "r²SCAN with spin–orbit coupling", "program": "dft", "known_error": "In our tests on 11 semiconductors with no atom heavier than tellurium, r²SCAN's split-off energies were typically 5% under the measured ones (in Carrier and Wei, arXiv:cond-mat/0403409), while its gaps are usually too narrow, and its spin splittings have had only one test against measurement (Sakano et al., arXiv:1205.3005)."}, "notes": ["The bands, and so the gap, were made self-consistent with spin–orbit coupling, with no atom moved.", "The remaining notes are on the crystal's structure and ground state.", "The ground state's two gaps alone don't show whether spin–orbit coupling has inverted the bands.", "Without spin–orbit coupling, a narrow gap in r²SCAN+rVV10 of a compound of Sb, Te, Hg or Tl can be too wide as well as too narrow.", "With spin–orbit coupling a gap in r²SCAN+rVV10 is usually too narrow, unless the bands are inverted, so it needn't be nearer the real one than the gap without."], "caution": "Some of these results are doubtful; see the notes after them.", "structure": {"cell": {"a": 6.312, "c": 12.503}, "sites": [["Au", "2a", 0, 0, 0], ["Au", "2c", 0, 0.5, 0.25], ["In", "2b", 0, 0, 0.5], ["Al", "2d", 0, 0.5, 0.75], ["Te", "8g", 0.2375, 0.2502, 0.8694]], "relaxed_in": "r²SCAN+rVV10", "starting_structure": "a calculated one from the Open Quantum Materials Database"}, "values": {"r²SCAN_gap_without_the_coupling_eV": 0.22, "r²SCAN_gap_with_the_coupling_eV": 0.07, "valence_top_at": "Γ", "conduction_bottom_at": "Γ", "valence_spin_splitting_meV": 1, "valence_spin_splitting_coefficient_α_eV_Å": 0.25, "conduction_spin_splitting_meV": 7, "conduction_spin_splitting_coefficient_α_eV_Å": 1.1}, "ground_state": {"method": "r²SCAN+rVV10", "program": "dft", "energy_above_hull_meV_per_atom": 46, "magnetic_order": "none"}, "notes_on_the_results": {"notes": ["In so narrow a gap the coupling may have inverted the bands, which this calculation doesn't check.", "r²SCAN's gap with the coupling, 0.07 eV, is well under HSE06's with spin–orbit coupling, 0.42, which can make the spin splittings many times too large.", "Without the coupling, the valence edge at Γ has three levels within 85 meV. With it, the second pair of levels there lies 57 meV lower than the first, and the third 472 meV lower. The closest fit to one threefold level has a split-off energy of 438 meV. That doesn't count as a value, since the coupling may have carried them past the other edge.", "Without the coupling, the conduction edge isn't a threefold level that lies clear of the other bands, so it gets no split-off energy.", "Spins at the valence edge: the band's two branches lie within 1 meV of each other. Near Γ they part by 2αk, with a linear coefficient α of 0.25 eV Å across [0 0 1] and next to nothing along it. The spins turn the opposite way to k as k goes round the point, in Dresselhaus's pattern. Their component along any one axis makes up at most 50% of their squared length, with each direction of k weighted by its splitting squared. Rashba's pattern makes up 0% of the spins' squared length, with the same weights.", "Spins at the conduction edge: the band's two branches lie 6.8 meV apart. Near Γ they part by 2αk, with a linear coefficient α of 1.14 eV Å across [0 0 1] and next to nothing along it. The spins turn the opposite way to k as k goes round the point, in Dresselhaus's pattern. Their component along any one axis makes up at most 50% of their squared length, with each direction of k weighted by its splitting squared. Rashba's pattern makes up 0% of the spins' squared length, with the same weights."]}, "run_times": {"this_property": ["r²SCAN single point, 2 runs (8 atoms): 9 s (36 k-points) and 16 s (144 k-points) on 4 vCPUs (AMD EPYC).", "r²SCAN single point with band energies, 3 runs (8 atoms, 5×5×5 k-mesh): from 13 s (bands at 3 k-points) to 32 s (bands at 80 k-points) on 4 vCPUs (AMD EPYC), summing to 59 s.", "r²SCAN+SOC single point with band energies (8 atoms, 75 k-points, with a search for the band edges over many further k-points): 53 s on 16 vCPUs (AMD EPYC).", "Together these used 20 vCPU-minutes."]}}